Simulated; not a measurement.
{"formula": "RbIn4", "space_group": "I4/mmm", "property": "orbital make-up of the electronic states", "method": {"name": "r²SCAN, with Löwdin's projections of the states", "program": "our DFT code", "known_error": "In our tests on 61 crystals, our DFT code and VASP agreed within 0.05 eV on a centre and 1 point on a share nine times in ten, but another choice of orbitals often changes a share by 10 to 60% of itself, and typically moves a centre by 0.1 eV, or by 0.3 for an early metal's d and 0.7 for a metal's p."}, "notes": ["Our DFT code projects the states on free atoms' orbitals, made orthogonal by Löwdin's method, and our own script averages over energy, so counts and shares are approximate.", "A shell's centre is the mean energy of the middle 80% of its filled states, over all its element's atoms, and its marks are the means around their 10% and 90% points. Its count includes its share of the bonds, so a formally empty shell has one too.", "Energies are from the Fermi level, and states are counted down to −17 eV. A shell may have gaps between its marks, so its centre is a mean and needn't be a level. Weight in a distant band can pull a mark far out, and the centre too.", "Densities of states are of both spins, and are converged to about 5%, except beside narrow peaks and in dips. Those at the Fermi level are averaged over about 0.1 eV, so beside a steep edge they take in its tail.", "The empty d shell of Rb isn't projected on, though those of Ca, Sr and Ba are. So the other atoms' figures take in part of that weight, and can read up to about a fifth higher than they would beside one of those three.", "The rest of the states lies in shells that aren't named, such as most elements' outer s, or in no orbital, as between the atoms. Most metals' empty p shells aren't projected on, so their neighbours' counts and shares take in part of that weight.", "These states are calculated without spin–orbit coupling, which would split In 5p and Rb 4p."], "values": {"filled_shells": {"Rb 4p": {"electrons_per_atom": 6.0, "centre_eV": -12.06, "lower_mark_eV": -12.1, "upper_mark_eV": -12.0}, "In 5s": {"electrons_per_atom": 1.2, "centre_eV": -5.29, "lower_mark_eV": -8.0, "upper_mark_eV": -2.1}, "In 5p": {"electrons_per_atom": 2.0, "centre_eV": -2.57, "lower_mark_eV": -7.0, "upper_mark_eV": -0.4}}, "states_at_the_fermi_level_per_eV_per_atom": 0.28, "mean_states_per_eV_per_atom_in_ranges_from_the_fermi_level": {"−1.5 to 0 eV": 0.53, "−0.3 to 0 eV": 0.39, "0 to 0.3 eV": 0.28, "0 to 1.5 eV": 0.31}, "shares_at_the_fermi_level_percent": {"In 5p": 85, "In 5s": 11, "the rest": 3}, "states_at_the_fermi_level_per_eV_per_atom_of_its_element": {"In 5s": 0.039, "In 5p": 0.29}}, "structure": {"cell": {"a": 4.929, "c": 12.748}, "sites": [["Rb", "2a", 0, 0, 0], ["In", "4d", 0, 0.5, 0.25], ["In", "4e", 0, 0, 0.3861]], "relaxed_in": "r²SCAN", "starting_structure": "a calculated one from the Materials Project"}, "ground_state": {"method": "r²SCAN", "program": "our DFT code", "energy_above_hull_meV_per_atom": 0, "magnetic_order": "none"}, "notes_on_the_results": {"notes": ["Within 1.5 eV of the Fermi level the density of states, per eV and atom and averaged over about 0.1 eV, is highest (0.65) at −1.10 eV. It stays above half of that from −1.73 to −0.08 eV. Within 1.5 eV of the Fermi level it is lowest (0.15) at +0.65 eV."]}, "run_times": {"this_property": ["Our DFT code, r²SCAN single point with density of states (5 atoms, 8×8×8 k-mesh, 14×14×14 k-mesh for the density of states): 34 s on 4 vCPUs (AMD EPYC)."]}}